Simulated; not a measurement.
{"material": "amorphous InLuO₃ on GaN", "family": "amorphous insulators on GaN and silicon carbide", "design": {"channel": "GaN", "host": "Lu", "guest": "In", "share": 0.5, "nitrogen": 0}, "what": "band alignment of amorphous InLuO₃ on GaN(0001)", "method": "The line-up is the mean of 10 stacks in r²SCAN, and the insulator's edges are the median of 6 vibrating cells in dielectric-dependent PBE0. All were quenched with the learned potential PET-MAD. The channel's edges are HSE06's, with spin–orbit coupling. The code is our DFT code, but for the channel's lattice and spin–orbit shift and the permittivity, which are VASP's. The interfaces are abrupt, with no interlayer. A stack has a gap if r²SCAN gives it over 0.3 eV at its one k-point. The others are averaged in, and the barriers are unsound if they are the majority. The optical permittivity is from r²SCAN in VASP.", "check_against_measurements": {"summary": "Barriers for holes were compared with 18 photoemission values from three groups, mostly of simple oxides on GaN. A change of insulator within one group's values was 0.63 eV off, against 1.03 eV for predicting no change, but among the metal oxides alone it was hardly better than predicting no change. Barriers for electrons failed the same check (1.6 eV off, no better than no change), and oxynitrides, the interface's own dipole and the other properties are unchecked.", "properties": {"barrier for holes": {"bar": "missed, with an error in a change of 0.63 eV, where 0.5 was allowed and predicting no change gives 1.03", "least_change_taken_as_resolved": "0.65 eV"}}, "failed": {"barrier for electrons": "an error in a change of 1.63 eV, against a bar of 0.50 and 1.60 for predicting no change"}}, "known_limit": "Against 12 measured cases on GaN and SiC, ten of this method's conduction edges were within about 0.8 eV, as often high as low. MgO's was about 3 eV too low, and that of an oxide of Al and Ti 1.5 eV too high. So a change in the barrier for electrons between insulators was no better than predicting none.", "caveats": ["By our own rule, a cell is partly crystallised if its cations' strongest Bragg peak is over half a perfect crystal's. Glassy ones have 0.15 to 0.4 of it, and some lie between.", "The hybrid's gaps of these glasses can miss those of real films by about 2 eV either way. Silica's is 9.9 eV against a measured 8.9 (Afanas'ev and Stesmans, 2000), and MgO's barriers on GaN are 2.3 eV for holes and 0.1 for electrons, against a measured 1.2 and 2.8 (Supardan and colleagues, 2019)."], "percent_of_stacks_with_a_gap": 100.0, "channel_gap_ev": 3.154, "values": {"electron_barrier_ev": -0.685, "hole_barrier_ev": 1.209, "insulator_gap_ev": 3.678, "density_g_cm3": 8.138, "optical_permittivity": 4.011}, "standard_errors_of_sampling": {"electron_barrier_ev": 0.119, "hole_barrier_ev": 0.119, "insulator_gap_ev": 0.114, "density_g_cm3": 0.092, "optical_permittivity": 0.039}, "partly_crystallised_but_counted_with_the_rest": {"stacks": "0 of 10", "cells_of_the_glass": "1 of 6"}, "definitions": "The barrier for holes is the channel's valence edge less the insulator's, and that for electrons is the insulator's conduction edge less the channel's. By our own rule, the glass's valence edge passes over one filled level for every 20 anions, which in oxides usually puts it 0.2 to 0.7 eV under the highest, and with nitrogen can put it further. Its conduction edge passes over up to as many empty levels that are spread over fewer than ten atoms.", "run_times": ["r²SCAN and HSE06 on the channel's crystal in our DFT code (4 atoms): 11 s on 16 vCPUs (Intel Xeon).", "melt, quench and vibrations of the glass with PET-MAD, 6 runs (110 atoms): 2,014 to 2,132 s each on 4 vCPUs (AMD EPYC).", "r²SCAN relaxation of the glass in our DFT code, 6 runs (110 atoms): 348 to 1,799 s each on 16 vCPUs (Intel Xeon).", "levels of the glass in our DFT code, once with HSE06 and twice with dielectric-dependent PBE0, 6 runs (110 atoms): 777 to 2,196 s each on 16 vCPUs (Intel Xeon).", "melt and quench of the insulator on the channel with PET-MAD, 10 runs (292 atoms): 897 to 1,682 s each on 16 vCPUs (AMD EPYC, Intel Xeon).", "r²SCAN relaxation of the stack in our DFT code, 10 runs (382 atoms): 546 to 1,204 s each on 16 vCPUs (Intel Xeon)."]}